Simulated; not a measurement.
{"material": "amorphous Nd₀.₇Ta₀.₃O₁.₈ on GaN", "family": "amorphous insulators on GaN and silicon carbide", "design": {"channel": "GaN", "host": "Nd", "guest": "Ta", "share": 0.3, "nitrogen": 0}, "what": "one periodic stack of amorphous Nd₀.₇Ta₀.₃O₁.₈ and GaN(0001), with two interfaces", "formula": "Ga120Nd25Ta11H18N120O74", "method": "Quenched from the melt with the learned potential PET-MAD, and partly relaxed in r²SCAN (our DFT code) with the channel's inner planes held. The barriers use this stack's line-up, HSE06 edges for the channel, and dielectric-dependent PBE0 edges for the vibrating glass. The channel is two mirrored halves, whose backs are capped with hydrogen and face each other across a gap.", "check_against_measurements": {"summary": "Barriers for holes were compared with 18 photoemission values from three groups, mostly of simple oxides on GaN. A change of insulator within one group's values was 0.63 eV off, against 1.03 eV for predicting no change, but among the metal oxides alone it was hardly better than predicting no change. Barriers for electrons failed the same check (1.6 eV off, no better than no change), and oxynitrides, the interface's own dipole and the other properties are unchecked.", "properties": {"barrier for holes": {"bar": "missed, with an error in a change of 0.63 eV, where 0.5 was allowed and predicting no change gives 1.03", "least_change_taken_as_resolved": "0.65 eV"}}, "failed": {"barrier for electrons": "an error in a change of 1.63 eV, against a bar of 0.50 and 1.60 for predicting no change"}}, "caveats": ["The learned potential treated Nd as La. DFT has Nd with its 4f shell in the core, so the edges leave out any 4f levels.", "The hybrid's gaps of these glasses can miss those of real films by about 2 eV either way. Silica's is 9.9 eV against a measured 8.9 (Afanas'ev and Stesmans, 2000), and MgO's barriers on GaN are 2.3 eV for holes and 0.1 for electrons, against a measured 1.2 and 2.8 (Supardan and colleagues, 2019)."], "caution": "Some of these results are doubtful; see the notes after them.", "quench_ps": 13.8, "barriers_ev": {"electrons": 1.471, "holes": 0.911}, "r2scan_gap_at_one_k_point_ev": 1.853, "largest_force_left_ev_angstrom": 0.308, "structure_from_learned_potential": {"lattice_angstrom": [[9.567, 5.524, 0.0], [-9.567, 5.524, 0.0], [0.0, 0.0, 46.781]], "sites_fractional": [["Ga", 0.9994, 0.4983, 0.5968], ["Ga", 0.1637, 0.8265, 0.5997], ["Ga", 0.9905, 0.9874, 0.599], ["Ga", 0.1613, 0.3279, 0.6001], ["Ga", 0.3328, 0.6601, 0.6005], ["Ga", 0.3328, 0.1635, 0.5917], ["Ga", 0.4927, 0.4936, 0.6], ["Ga", 0.6607, 0.834, 0.5966], ["Ga", 0.4933, 0.9934, 0.6018], ["Ga", 0.6657, 0.3229, 0.5997], ["Ga", 0.828, 0.6629, 0.5999], ["Ga", 0.8351, 0.1651, 0.6006], ["N", 0.1694, 0.6643, 0.5857], ["N", 0.3301, 0.9955, 0.5856], ["N", 0.1614, 0.1587, 0.587], ["N", 0.3278, 0.4918, 0.5858], ["N", 0.4924, 0.8295, 0.5857], ["N", 0.5008, 0.3311, 0.5857], ["N", 0.6596, 0.6624, 0.5864], ["N", 0.8323, 0.9991, 0.5852], ["N", 0.6636, 0.1559, 0.5865], ["N", 0.8285, 0.4965, 0.5865], ["N", 0.9967, 0.825, 0.5858], ["N", 0.9979, 0.3293, 0.585], ["Ga", 0.1679, 0.6665, 0.5441], ["Ga", 0.3335, 0.9974, 0.5434], ["Ga", 0.1642, 0.1661, 0.5436], ["Ga", 0.3326, 0.4994, 0.5443], ["Ga", 0.4983, 0.8329, 0.5441], ["Ga", 0.5023, 0.3353, 0.5434], ["Ga", 0.6659, 0.666, 0.5442], ["Ga", 0.8333, 0.0009, 0.5438], ["Ga", 0.6665, 0.1645, 0.5447], ["Ga", 0.8326, 0.4999, 0.5443], ["Ga", 0.9997, 0.8319, 0.5441], ["Ga", 0.9994, 0.3322, 0.5438], ["N", 0.0, 0.5, 0.5306], ["N", 0.1667, 0.8333, 0.5306], ["N", 0.0, 0.0, 0.5306], ["N", 0.1667, 0.3333, 0.5306], ["N", 0.3333, 0.6667, 0.5306], ["N", 0.3333, 0.1667, 0.5306], ["N", 0.5, 0.5, 0.5306], ["N", 0.6667, 0.8333, 0.5306], ["N", 0.5, 0.0, 0.5306], ["N", 0.6667, 0.3333, 0.5306], ["N", 0.8333, 0.6667, 0.5306], ["N", 0.8333, 0.1667, 0.5306], ["Ga", 0.0, 0.5, 0.4887], ["Ga", 0.1667, 0.8333, 0.4887], ["Ga", 0.0, 0.0, 0.4887], ["Ga", 0.1667, 0.3333, 0.4887], ["Ga", 0.3333, 0.6667, 0.4887], ["Ga", 0.3333, 0.1667, 0.4887], ["Ga", 0.5, 0.5, 0.4887], ["Ga", 0.6667, 0.8333, 0.4887], ["Ga", 0.5, 0.0, 0.4887], ["Ga", 0.6667, 0.3333, 0.4887], ["Ga", 0.8333, 0.6667, 0.4887], ["Ga", 0.8333, 0.1667, 0.4887], ["N", 0.1667, 0.6667, 0.475], ["N", 0.3333, 1.0, 0.475], ["N", 0.1667, 0.1667, 0.475], ["N", 0.3333, 0.5, 0.475], ["N", 0.5, 0.8333, 0.475], ["N", 0.5, 0.3333, 0.475], ["N", 0.6667, 0.6667, 0.475], ["N", 0.8333, 1.0, 0.475], ["N", 0.6667, 0.1667, 0.475], ["N", 0.8333, 0.5, 0.475], ["N", 0.0, 0.8333, 0.475], ["N", 1.0, 0.3333, 0.475], ["Ga", 0.1667, 0.6667, 0.4332], ["Ga", 0.3333, 1.0, 0.4332], ["Ga", 0.1667, 0.1667, 0.4332], ["Ga", 0.3333, 0.5, 0.4332], ["Ga", 0.5, 0.8333, 0.4332], ["Ga", 0.5, 0.3333, 0.4332], ["Ga", 0.6667, 0.6667, 0.4332], ["Ga", 0.8333, 1.0, 0.4332], ["Ga", 0.6667, 0.1667, 0.4332], ["Ga", 0.8333, 0.5, 0.4332], ["Ga", 0.0, 0.8333, 0.4332], ["Ga", 1.0, 0.3333, 0.4332], ["N", 0.0, 0.5, 0.4195], ["N", 0.1667, 0.8333, 0.4195], ["N", 0.0, 0.0, 0.4195], ["N", 0.1667, 0.3333, 0.4195], ["N", 0.3333, 0.6667, 0.4195], ["N", 0.3333, 0.1667, 0.4195], ["N", 0.5, 0.5, 0.4195], ["N", 0.6667, 0.8333, 0.4195], ["N", 0.5, 0.0, 0.4195], ["N", 0.6667, 0.3333, 0.4195], ["N", 0.8333, 0.6667, 0.4195], ["N", 0.8333, 0.1667, 0.4195], ["Ga", 0.0, 0.5, 0.3777], ["Ga", 0.1667, 0.8333, 0.3777], ["Ga", 0.0, 0.0, 0.3777], ["Ga", 0.1667, 0.3333, 0.3777], ["Ga", 0.3333, 0.6667, 0.3777], ["Ga", 0.3333, 0.1667, 0.3777], ["Ga", 0.5, 0.5, 0.3777], ["Ga", 0.6667, 0.8333, 0.3777], ["Ga", 0.5, 0.0, 0.3777], ["Ga", 0.6667, 0.3333, 0.3777], ["Ga", 0.8333, 0.6667, 0.3777], ["Ga", 0.8333, 0.1667, 0.3777], ["N", 0.1667, 0.6667, 0.364], ["N", 0.3333, 1.0, 0.364], ["N", 0.1667, 0.1667, 0.364], ["N", 0.3333, 0.5, 0.364], ["N", 0.5, 0.8333, 0.364], ["N", 0.5, 0.3333, 0.364], ["N", 0.6667, 0.6667, 0.364], ["N", 0.8333, 1.0, 0.364], ["N", 0.6667, 0.1667, 0.364], ["N", 0.8333, 0.5, 0.364], ["N", 0.0, 0.8333, 0.364], ["N", 1.0, 0.3333, 0.364], ["H", 0.3333, 1.0, 0.3422], ["H", 0.1667, 0.1667, 0.3422], ["H", 0.3333, 0.5, 0.3422], ["H", 0.5, 0.8333, 0.3422], ["H", 0.6667, 0.6667, 0.3422], ["H", 0.6667, 0.1667, 0.3422], ["H", 0.8333, 0.5, 0.3422], ["H", 0.0, 0.8333, 0.3422], ["H", 1.0, 0.3333, 0.3422], ["Ga", 0.999, 0.5014, 0.9996], ["Ga", 0.1718, 0.8328, 0.0018], ["Ga", 0.0093, 0.0053, 0.0016], ["Ga", 0.1741, 0.3395, 0.995], ["Ga", 0.3483, 0.6717, 0.9995], ["Ga", 0.3352, 0.1617, 0.0013], ["Ga", 0.4987, 0.4983, 0.002], ["Ga", 0.6771, 0.847, 0.0012], ["Ga", 0.508, 0.0036, 0.0008], ["Ga", 0.6642, 0.3352, 0.9987], ["Ga", 0.8286, 0.6653, 0.0004], ["Ga", 0.8399, 0.1738, 0.9992], ["N", 0.1727, 0.6656, 0.0127], ["N", 0.3384, 0.9978, 0.0148], ["N", 0.1736, 0.1737, 0.0129], ["N", 0.3332, 0.5004, 0.0139], ["N", 0.5082, 0.8397, 0.0142], ["N", 0.4996, 0.3307, 0.0143], ["N", 0.6661, 0.6726, 0.0138], ["N", 0.844, 0.0096, 0.0142], ["N", 0.6726, 0.1715, 0.0129], ["N", 0.8319, 0.5006, 0.0136], ["N", 0.0024, 0.8333, 0.013], ["N", 0.0068, 0.3375, 0.0122], ["Ga", 0.1676, 0.6657, 0.0551], ["Ga", 0.3343, 0.9999, 0.0562], ["Ga", 0.1682, 0.1694, 0.0551], ["Ga", 0.3321, 0.4992, 0.0553], ["Ga", 0.5006, 0.8338, 0.0559], ["Ga", 0.5004, 0.3328, 0.0558], ["Ga", 0.6664, 0.6675, 0.0557], ["Ga", 0.8347, 0.0017, 0.0559], ["Ga", 0.668, 0.1678, 0.0552], ["Ga", 0.833, 0.4995, 0.0553], ["Ga", 0.0001, 0.8331, 0.0556], ["Ga", 0.0019, 0.3339, 0.0545], ["N", 0.0, 0.5, 0.0692], ["N", 0.1667, 0.8333, 0.0692], ["N", 0.0, 0.0, 0.0692], ["N", 0.1667, 0.3333, 0.0692], ["N", 0.3333, 0.6667, 0.0692], ["N", 0.3333, 0.1667, 0.0692], ["N", 0.5, 0.5, 0.0692], ["N", 0.6667, 0.8333, 0.0692], ["N", 0.5, 0.0, 0.0692], ["N", 0.6667, 0.3333, 0.0692], ["N", 0.8333, 0.6667, 0.0692], ["N", 0.8333, 0.1667, 0.0692], ["Ga", 0.0, 0.5, 0.111], ["Ga", 0.1667, 0.8333, 0.111], ["Ga", 0.0, 0.0, 0.111], ["Ga", 0.1667, 0.3333, 0.111], ["Ga", 0.3333, 0.6667, 0.111], ["Ga", 0.3333, 0.1667, 0.111], ["Ga", 0.5, 0.5, 0.111], ["Ga", 0.6667, 0.8333, 0.111], ["Ga", 0.5, 0.0, 0.111], ["Ga", 0.6667, 0.3333, 0.111], ["Ga", 0.8333, 0.6667, 0.111], ["Ga", 0.8333, 0.1667, 0.111], ["N", 0.1667, 0.6667, 0.1247], ["N", 0.3333, 1.0, 0.1247], ["N", 0.1667, 0.1667, 0.1247], ["N", 0.3333, 0.5, 0.1247], ["N", 0.5, 0.8333, 0.1247], ["N", 0.5, 0.3333, 0.1247], ["N", 0.6667, 0.6667, 0.1247], ["N", 0.8333, 1.0, 0.1247], ["N", 0.6667, 0.1667, 0.1247], ["N", 0.8333, 0.5, 0.1247], ["N", 0.0, 0.8333, 0.1247], ["N", 1.0, 0.3333, 0.1247], ["Ga", 0.1667, 0.6667, 0.1666], ["Ga", 0.3333, 1.0, 0.1666], ["Ga", 0.1667, 0.1667, 0.1666], ["Ga", 0.3333, 0.5, 0.1666], ["Ga", 0.5, 0.8333, 0.1666], ["Ga", 0.5, 0.3333, 0.1666], ["Ga", 0.6667, 0.6667, 0.1666], ["Ga", 0.8333, 1.0, 0.1666], ["Ga", 0.6667, 0.1667, 0.1666], ["Ga", 0.8333, 0.5, 0.1666], ["Ga", 0.0, 0.8333, 0.1666], ["Ga", 1.0, 0.3333, 0.1666], ["N", 0.0, 0.5, 0.1802], ["N", 0.1667, 0.8333, 0.1802], ["N", 0.0, 0.0, 0.1802], ["N", 0.1667, 0.3333, 0.1802], ["N", 0.3333, 0.6667, 0.1802], ["N", 0.3333, 0.1667, 0.1802], ["N", 0.5, 0.5, 0.1802], ["N", 0.6667, 0.8333, 0.1802], ["N", 0.5, 0.0, 0.1802], ["N", 0.6667, 0.3333, 0.1802], ["N", 0.8333, 0.6667, 0.1802], ["N", 0.8333, 0.1667, 0.1802], ["Ga", 0.0, 0.5, 0.2221], ["Ga", 0.1667, 0.8333, 0.2221], ["Ga", 0.0, 0.0, 0.2221], ["Ga", 0.1667, 0.3333, 0.2221], ["Ga", 0.3333, 0.6667, 0.2221], ["Ga", 0.3333, 0.1667, 0.2221], ["Ga", 0.5, 0.5, 0.2221], ["Ga", 0.6667, 0.8333, 0.2221], ["Ga", 0.5, 0.0, 0.2221], ["Ga", 0.6667, 0.3333, 0.2221], ["Ga", 0.8333, 0.6667, 0.2221], ["Ga", 0.8333, 0.1667, 0.2221], ["N", 0.1667, 0.6667, 0.2358], ["N", 0.3333, 1.0, 0.2358], ["N", 0.1667, 0.1667, 0.2358], ["N", 0.3333, 0.5, 0.2358], ["N", 0.5, 0.8333, 0.2358], ["N", 0.5, 0.3333, 0.2358], ["N", 0.6667, 0.6667, 0.2358], ["N", 0.8333, 1.0, 0.2358], ["N", 0.6667, 0.1667, 0.2358], ["N", 0.8333, 0.5, 0.2358], ["N", 0.0, 0.8333, 0.2358], ["N", 1.0, 0.3333, 0.2358], ["H", 0.3333, 1.0, 0.2576], ["H", 0.1667, 0.1667, 0.2576], ["H", 0.3333, 0.5, 0.2576], ["H", 0.5, 0.8333, 0.2576], ["H", 0.6667, 0.6667, 0.2576], ["H", 0.6667, 0.1667, 0.2576], ["H", 0.8333, 0.5, 0.2576], ["H", 0.0, 0.8333, 0.2576], ["H", 1.0, 0.3333, 0.2576], ["O", 0.2314, 0.5659, 0.8827], ["O", 0.3199, 0.8826, 0.8502], ["O", 0.0864, 0.113, 0.847], ["Nd", 0.6907, 0.8294, 0.795], ["Ta", 0.2965, 0.8914, 0.6705], ["Ta", 0.0096, 0.3644, 0.6604], ["O", 0.1916, 0.4941, 0.6784], ["O", 0.4629, 0.4538, 0.6392], ["Nd", 0.6154, 0.6808, 0.9379], ["Nd", 0.9929, 0.4664, 0.7999], ["Ta", 0.7727, 0.8149, 0.6582], ["O", 0.237, 0.8788, 0.7546], ["O", 0.6943, 0.6126, 0.7848], ["O", 0.7284, 0.9701, 0.8413], ["O", 0.0135, 0.4947, 0.6356], ["O", 0.7784, 0.3082, 0.7743], ["O", 0.7807, 0.4773, 0.8201], ["O", 0.8488, 0.9372, 0.6884], ["O", 0.7161, 0.8992, 0.9615], ["Nd", 0.3872, 0.1709, 0.7255], ["Nd", 0.8871, 0.9189, 0.8701], ["O", 0.1089, 0.4876, 0.7361], ["O", 0.3251, 0.3491, 0.6891], ["Nd", 0.2779, 0.0753, 0.8655], ["Nd", 0.102, 0.6842, 0.8687], ["Nd", 0.0155, 0.7989, 0.7361], ["O", 0.6084, 0.1266, 0.8147], ["O", 0.5103, 0.0032, 0.9598], ["O", 0.1958, 0.2871, 0.7492], ["O", 0.3262, 0.117, 0.9623], ["O", 0.1629, 0.3956, 0.8169], ["O", 0.9049, 0.2962, 0.8448], ["Nd", 0.124, 0.3229, 0.8705], ["Nd", 0.5626, 0.5353, 0.8638], ["Nd", 0.1961, 0.5625, 0.9363], ["O", 0.9537, 0.9482, 0.6376], ["O", 0.555, 0.3835, 0.7457], ["O", 0.654, 0.2948, 0.6379], ["Nd", 0.5756, 0.3452, 0.7938], ["Nd", 0.4003, 0.3118, 0.9318], ["O", 0.3942, 0.1027, 0.9099], ["O", 0.1861, 0.8351, 0.9613], ["O", 0.1913, 0.3606, 0.9551], ["O", 0.6719, 0.8692, 0.6361], ["O", 0.3044, 0.0609, 0.6768], ["Ta", 0.3883, 0.5329, 0.6674], ["O", 0.4987, 0.1271, 0.7639], ["O", 0.4924, 0.4834, 0.9634], ["O", 0.0225, 0.0251, 0.9609], ["Nd", 0.8136, 0.4128, 0.7292], ["O", 0.846, 0.8662, 0.9182], ["O", 0.0724, 0.8747, 0.883], ["O", 0.5298, 0.9064, 0.774], ["O", 0.869, 0.3555, 0.6844], ["Ta", 0.3543, 0.9761, 0.9408], ["O", 0.1762, 0.8252, 0.6382], ["Nd", 0.3335, 0.9158, 0.8], ["O", 0.5915, 0.2599, 0.6981], ["O", 0.7903, 0.7289, 0.8374], ["O", 0.1053, 0.0314, 0.7193], ["Ta", 0.1959, 0.3999, 0.719], ["Ta", 0.349, 0.5546, 0.8029], ["O", 0.3824, 0.5761, 0.7124], ["O", 0.8529, 0.179, 0.9581], ["Nd", 0.9826, 0.7539, 0.9328], ["O", 0.9592, 0.8638, 0.789], ["O", 0.394, 0.4015, 0.8059], ["O", 0.8043, 0.6661, 0.9615], ["Ta", 0.6634, 0.1048, 0.7678], ["Ta", 0.8852, 0.0362, 0.9407], ["O", 0.8628, 0.1923, 0.6403], ["O", 0.3295, 0.3182, 0.8795], ["O", 0.045, 0.6896, 0.8211], ["O", 0.1424, 0.3069, 0.6392], ["Nd", 0.4638, 0.8293, 0.8773], ["O", 0.448, 0.9104, 0.6954], ["O", 0.5905, 0.7258, 0.8874], ["O", 0.6042, 0.4886, 0.9061], ["O", 0.7979, 0.6682, 0.6395], ["O", 0.9568, 0.5629, 0.9058], ["O", 0.3703, 0.6419, 0.6387], ["O", 0.9289, 0.603, 0.7685], ["O", 0.4641, 0.9767, 0.6405], ["Nd", 0.659, 0.4522, 0.6679], ["O", 0.6449, 0.3252, 0.9594], ["O", 0.7999, 0.5957, 0.7092], ["O", 0.3061, 0.8241, 0.9132], ["O", 0.5937, 0.656, 0.6769], ["Nd", 0.6522, 0.1155, 0.673], ["O", 0.0385, 0.2486, 0.6976], ["Ta", 0.8716, 0.6759, 0.8049], ["Nd", 0.6079, 0.6086, 0.7343], ["Nd", 0.1678, 0.1851, 0.8008], ["O", 0.3905, 0.6838, 0.9607], ["O", 0.3186, 0.1148, 0.8142], ["Nd", 0.7994, 0.345, 0.9305], ["O", 0.6333, 0.1068, 0.8782], ["O", 0.7228, 0.1212, 0.7296], ["O", 0.4582, 0.6299, 0.7698], ["O", 0.4675, 0.6747, 0.8309], ["O", 0.9854, 0.5044, 0.9601], ["O", 0.1703, 0.7726, 0.6987], ["O", 0.2421, 0.6414, 0.7907], ["Nd", 0.3309, 0.7505, 0.7357], ["Nd", 0.1179, 0.1107, 0.6714], ["O", 0.7684, 0.8356, 0.7459], ["Ta", 0.7267, 0.1374, 0.8444], ["Nd", 0.9116, 0.0596, 0.7349], ["O", 0.817, 0.0767, 0.7814], ["O", 0.9429, 0.1323, 0.9043]]}, "structure_after_r2scan": {"lattice_angstrom": [[9.567, 5.524, 0.0], [-9.567, 5.524, 0.0], [0.0, 0.0, 46.781]], "sites_fractional": [["Ga", 0.9995, 0.4981, 0.5986], ["Ga", 0.1637, 0.8269, 0.6009], ["Ga", 0.9904, 0.9875, 0.6007], ["Ga", 0.1594, 0.3267, 0.6023], ["Ga", 0.3321, 0.6596, 0.6017], ["Ga", 0.3321, 0.1631, 0.5932], ["Ga", 0.4913, 0.4927, 0.6012], ["Ga", 0.6604, 0.8335, 0.5975], ["Ga", 0.4929, 0.994, 0.6035], ["Ga", 0.6657, 0.3244, 0.6012], ["Ga", 0.8274, 0.6629, 0.601], ["Ga", 0.8337, 0.1652, 0.6025], ["N", 0.1687, 0.6641, 0.5865], ["N", 0.3301, 0.9955, 0.5862], ["N", 0.1606, 0.1588, 0.5878], ["N", 0.3262, 0.4908, 0.5867], ["N", 0.4919, 0.8297, 0.5866], ["N", 0.5001, 0.331, 0.5864], ["N", 0.659, 0.6619, 0.5869], ["N", 0.8323, 0.9999, 0.5862], ["N", 0.6633, 0.1571, 0.5875], ["N", 0.8294, 0.4973, 0.5871], ["N", 0.9962, 0.8255, 0.5866], ["N", 0.9968, 0.3286, 0.5861], ["Ga", 0.1677, 0.6664, 0.5447], ["Ga", 0.3335, 0.9975, 0.544], ["Ga", 0.1641, 0.1661, 0.5443], ["Ga", 0.3321, 0.4991, 0.545], ["Ga", 0.498, 0.833, 0.5448], ["Ga", 0.5022, 0.3351, 0.544], ["Ga", 0.6657, 0.6658, 0.5447], ["Ga", 0.8335, 0.0013, 0.5445], ["Ga", 0.6665, 0.1646, 0.5455], ["Ga", 0.8329, 0.5, 0.5449], ["Ga", 0.9996, 0.832, 0.5448], ["Ga", 0.9992, 0.3321, 0.5447], ["N", 0.0, 0.5, 0.5306], ["N", 0.1667, 0.8333, 0.5306], ["N", 0.0, 0.0, 0.5306], ["N", 0.1667, 0.3333, 0.5306], ["N", 0.3333, 0.6667, 0.5306], ["N", 0.3333, 0.1667, 0.5306], ["N", 0.5, 0.5, 0.5306], ["N", 0.6667, 0.8333, 0.5306], ["N", 0.5, 0.0, 0.5306], ["N", 0.6667, 0.3333, 0.5306], ["N", 0.8333, 0.6667, 0.5306], ["N", 0.8333, 0.1667, 0.5306], ["Ga", 0.0, 0.5, 0.4887], ["Ga", 0.1667, 0.8333, 0.4887], ["Ga", 0.0, 0.0, 0.4887], ["Ga", 0.1667, 0.3333, 0.4887], ["Ga", 0.3333, 0.6667, 0.4887], ["Ga", 0.3333, 0.1667, 0.4887], ["Ga", 0.5, 0.5, 0.4887], ["Ga", 0.6667, 0.8333, 0.4887], ["Ga", 0.5, 0.0, 0.4887], ["Ga", 0.6667, 0.3333, 0.4887], ["Ga", 0.8333, 0.6667, 0.4887], ["Ga", 0.8333, 0.1667, 0.4887], ["N", 0.1667, 0.6667, 0.475], ["N", 0.3333, 1.0, 0.475], ["N", 0.1667, 0.1667, 0.475], ["N", 0.3333, 0.5, 0.475], ["N", 0.5, 0.8333, 0.475], ["N", 0.5, 0.3333, 0.475], ["N", 0.6667, 0.6667, 0.475], ["N", 0.8333, 1.0, 0.475], ["N", 0.6667, 0.1667, 0.475], ["N", 0.8333, 0.5, 0.475], ["N", 0.0, 0.8333, 0.475], ["N", 1.0, 0.3333, 0.475], ["Ga", 0.1667, 0.6667, 0.4332], ["Ga", 0.3333, 1.0, 0.4332], ["Ga", 0.1667, 0.1667, 0.4332], ["Ga", 0.3333, 0.5, 0.4332], ["Ga", 0.5, 0.8333, 0.4332], ["Ga", 0.5, 0.3333, 0.4332], ["Ga", 0.6667, 0.6667, 0.4332], ["Ga", 0.8333, 1.0, 0.4332], ["Ga", 0.6667, 0.1667, 0.4332], ["Ga", 0.8333, 0.5, 0.4332], ["Ga", 0.0, 0.8333, 0.4332], ["Ga", 1.0, 0.3333, 0.4332], ["N", 0.0, 0.5, 0.4195], ["N", 0.1667, 0.8333, 0.4195], ["N", 0.0, 0.0, 0.4195], ["N", 0.1667, 0.3333, 0.4195], ["N", 0.3333, 0.6667, 0.4195], ["N", 0.3333, 0.1667, 0.4195], ["N", 0.5, 0.5, 0.4195], ["N", 0.6667, 0.8333, 0.4195], ["N", 0.5, 0.0, 0.4195], ["N", 0.6667, 0.3333, 0.4195], ["N", 0.8333, 0.6667, 0.4195], ["N", 0.8333, 0.1667, 0.4195], ["Ga", 0.0, 0.5, 0.3777], ["Ga", 0.1667, 0.8333, 0.3777], ["Ga", 0.0, 0.0, 0.3777], ["Ga", 0.1667, 0.3333, 0.3777], ["Ga", 0.3333, 0.6667, 0.3777], ["Ga", 0.3333, 0.1667, 0.3777], ["Ga", 0.5, 0.5, 0.3777], ["Ga", 0.6667, 0.8333, 0.3777], ["Ga", 0.5, 0.0, 0.3777], ["Ga", 0.6667, 0.3333, 0.3777], ["Ga", 0.8333, 0.6667, 0.3777], ["Ga", 0.8333, 0.1667, 0.3777], ["N", 0.1667, 0.6667, 0.364], ["N", 0.3333, 1.0, 0.364], ["N", 0.1667, 0.1667, 0.364], ["N", 0.3333, 0.5, 0.364], ["N", 0.5, 0.8333, 0.364], ["N", 0.5, 0.3333, 0.364], ["N", 0.6667, 0.6667, 0.364], ["N", 0.8333, 1.0, 0.364], ["N", 0.6667, 0.1667, 0.364], ["N", 0.8333, 0.5, 0.364], ["N", 0.0, 0.8333, 0.364], ["N", 1.0, 0.3333, 0.364], ["H", 0.3333, 1.0, 0.3422], ["H", 0.1667, 0.1667, 0.3422], ["H", 0.3333, 0.5, 0.3422], ["H", 0.5, 0.8333, 0.3422], ["H", 0.6667, 0.6667, 0.3422], ["H", 0.6667, 0.1667, 0.3422], ["H", 0.8333, 0.5, 0.3422], ["H", 0.0, 0.8333, 0.3422], ["H", 1.0, 0.3333, 0.3422], ["Ga", 0.9996, 0.5022, 0.9992], ["Ga", 0.1718, 0.8347, 0.0006], ["Ga", 0.0074, 0.0073, 0.0004], ["Ga", 0.1744, 0.3433, 0.9941], ["Ga", 0.3489, 0.6723, 0.9988], ["Ga", 0.3357, 0.1641, 0.0002], ["Ga", 0.498, 0.4982, 0.0013], ["Ga", 0.6756, 0.8463, 0.0002], ["Ga", 0.5071, 0.0042, 0.0006], ["Ga", 0.6626, 0.3354, 0.9986], ["Ga", 0.8293, 0.666, 0.9984], ["Ga", 0.8387, 0.1746, 0.9983], ["N", 0.1734, 0.6681, 0.0122], ["N", 0.3374, 0.9993, 0.0143], ["N", 0.1726, 0.1746, 0.012], ["N", 0.3333, 0.5013, 0.0139], ["N", 0.5084, 0.8407, 0.0141], ["N", 0.4985, 0.3314, 0.0145], ["N", 0.6674, 0.6731, 0.0131], ["N", 0.8424, 0.0099, 0.0137], ["N", 0.6723, 0.1722, 0.0128], ["N", 0.8323, 0.502, 0.013], ["N", 0.0024, 0.8355, 0.0121], ["N", 0.0059, 0.3375, 0.012], ["Ga", 0.1678, 0.6662, 0.0546], ["Ga", 0.334, 0.0001, 0.0557], ["Ga", 0.168, 0.1695, 0.0544], ["Ga", 0.332, 0.4992, 0.055], ["Ga", 0.5006, 0.8338, 0.0556], ["Ga", 0.5, 0.3329, 0.0556], ["Ga", 0.6665, 0.6675, 0.055], ["Ga", 0.8344, 0.0018, 0.0554], ["Ga", 0.668, 0.1679, 0.0549], ["Ga", 0.833, 0.5, 0.0548], ["Ga", 0.9998, 0.8332, 0.0549], ["Ga", 0.0017, 0.3337, 0.0541], ["N", 0.0, 0.5, 0.0692], ["N", 0.1667, 0.8333, 0.0692], ["N", 0.0, 0.0, 0.0692], ["N", 0.1667, 0.3333, 0.0692], ["N", 0.3333, 0.6667, 0.0692], ["N", 0.3333, 0.1667, 0.0692], ["N", 0.5, 0.5, 0.0692], ["N", 0.6667, 0.8333, 0.0692], ["N", 0.5, 0.0, 0.0692], ["N", 0.6667, 0.3333, 0.0692], ["N", 0.8333, 0.6667, 0.0692], ["N", 0.8333, 0.1667, 0.0692], ["Ga", 0.0, 0.5, 0.111], ["Ga", 0.1667, 0.8333, 0.111], ["Ga", 0.0, 0.0, 0.111], ["Ga", 0.1667, 0.3333, 0.111], ["Ga", 0.3333, 0.6667, 0.111], ["Ga", 0.3333, 0.1667, 0.111], ["Ga", 0.5, 0.5, 0.111], ["Ga", 0.6667, 0.8333, 0.111], ["Ga", 0.5, 0.0, 0.111], ["Ga", 0.6667, 0.3333, 0.111], ["Ga", 0.8333, 0.6667, 0.111], ["Ga", 0.8333, 0.1667, 0.111], ["N", 0.1667, 0.6667, 0.1247], ["N", 0.3333, 1.0, 0.1247], ["N", 0.1667, 0.1667, 0.1247], ["N", 0.3333, 0.5, 0.1247], ["N", 0.5, 0.8333, 0.1247], ["N", 0.5, 0.3333, 0.1247], ["N", 0.6667, 0.6667, 0.1247], ["N", 0.8333, 1.0, 0.1247], ["N", 0.6667, 0.1667, 0.1247], ["N", 0.8333, 0.5, 0.1247], ["N", 0.0, 0.8333, 0.1247], ["N", 1.0, 0.3333, 0.1247], ["Ga", 0.1667, 0.6667, 0.1666], ["Ga", 0.3333, 1.0, 0.1666], ["Ga", 0.1667, 0.1667, 0.1666], ["Ga", 0.3333, 0.5, 0.1666], ["Ga", 0.5, 0.8333, 0.1666], ["Ga", 0.5, 0.3333, 0.1666], ["Ga", 0.6667, 0.6667, 0.1666], ["Ga", 0.8333, 1.0, 0.1666], ["Ga", 0.6667, 0.1667, 0.1666], ["Ga", 0.8333, 0.5, 0.1666], ["Ga", 0.0, 0.8333, 0.1666], ["Ga", 1.0, 0.3333, 0.1666], ["N", 0.0, 0.5, 0.1802], ["N", 0.1667, 0.8333, 0.1802], ["N", 0.0, 0.0, 0.1802], ["N", 0.1667, 0.3333, 0.1802], ["N", 0.3333, 0.6667, 0.1802], ["N", 0.3333, 0.1667, 0.1802], ["N", 0.5, 0.5, 0.1802], ["N", 0.6667, 0.8333, 0.1802], ["N", 0.5, 0.0, 0.1802], ["N", 0.6667, 0.3333, 0.1802], ["N", 0.8333, 0.6667, 0.1802], ["N", 0.8333, 0.1667, 0.1802], ["Ga", 0.0, 0.5, 0.2221], ["Ga", 0.1667, 0.8333, 0.2221], ["Ga", 0.0, 0.0, 0.2221], ["Ga", 0.1667, 0.3333, 0.2221], ["Ga", 0.3333, 0.6667, 0.2221], ["Ga", 0.3333, 0.1667, 0.2221], ["Ga", 0.5, 0.5, 0.2221], ["Ga", 0.6667, 0.8333, 0.2221], ["Ga", 0.5, 0.0, 0.2221], ["Ga", 0.6667, 0.3333, 0.2221], ["Ga", 0.8333, 0.6667, 0.2221], ["Ga", 0.8333, 0.1667, 0.2221], ["N", 0.1667, 0.6667, 0.2358], ["N", 0.3333, 1.0, 0.2358], ["N", 0.1667, 0.1667, 0.2358], ["N", 0.3333, 0.5, 0.2358], ["N", 0.5, 0.8333, 0.2358], ["N", 0.5, 0.3333, 0.2358], ["N", 0.6667, 0.6667, 0.2358], ["N", 0.8333, 1.0, 0.2358], ["N", 0.6667, 0.1667, 0.2358], ["N", 0.8333, 0.5, 0.2358], ["N", 0.0, 0.8333, 0.2358], ["N", 1.0, 0.3333, 0.2358], ["H", 0.3333, 1.0, 0.2576], ["H", 0.1667, 0.1667, 0.2576], ["H", 0.3333, 0.5, 0.2576], ["H", 0.5, 0.8333, 0.2576], ["H", 0.6667, 0.6667, 0.2576], ["H", 0.6667, 0.1667, 0.2576], ["H", 0.8333, 0.5, 0.2576], ["H", 0.0, 0.8333, 0.2576], ["H", 1.0, 0.3333, 0.2576], ["O", 0.1837, 0.5433, 0.8849], ["O", 0.3124, 0.8864, 0.8494], ["O", 0.089, 0.1189, 0.8456], ["Nd", 0.6896, 0.8311, 0.7961], ["Ta", 0.2947, 0.895, 0.6726], ["Ta", 0.0019, 0.3637, 0.6631], ["O", 0.1872, 0.4906, 0.681], ["O", 0.4629, 0.4555, 0.6406], ["Nd", 0.6115, 0.6767, 0.9368], ["Nd", 0.9993, 0.4695, 0.7984], ["Ta", 0.771, 0.8166, 0.6595], ["O", 0.2186, 0.866, 0.7582], ["O", 0.6762, 0.6075, 0.7852], ["O", 0.7248, 0.9744, 0.8417], ["O", 0.0144, 0.4942, 0.6373], ["O", 0.7701, 0.3077, 0.7768], ["O", 0.6993, 0.4695, 0.8298], ["O", 0.8418, 0.945, 0.6889], ["O", 0.7124, 0.893, 0.9606], ["Nd", 0.3758, 0.1801, 0.7262], ["Nd", 0.8966, 0.932, 0.8674], ["O", 0.1236, 0.4904, 0.7427], ["O", 0.3225, 0.3477, 0.6908], ["Nd", 0.277, 0.0836, 0.8645], ["Nd", 0.1056, 0.6951, 0.8695], ["Nd", 0.9931, 0.7967, 0.7441], ["O", 0.5968, 0.1216, 0.8142], ["O", 0.5054, 0.004, 0.9603], ["O", 0.2149, 0.2896, 0.7497], ["O", 0.3275, 0.1227, 0.9613], ["O", 0.1629, 0.4045, 0.8162], ["O", 0.9011, 0.3002, 0.8423], ["Nd", 0.1146, 0.3208, 0.8707], ["Nd", 0.5542, 0.5286, 0.8642], ["Nd", 0.1984, 0.5721, 0.9352], ["O", 0.9554, 0.9512, 0.6396], ["O", 0.552, 0.3883, 0.7462], ["O", 0.658, 0.3069, 0.6396], ["Nd", 0.5523, 0.3368, 0.7952], ["Nd", 0.4057, 0.3149, 0.9303], ["O", 0.3876, 0.1053, 0.9087], ["O", 0.1849, 0.8422, 0.9597], ["O", 0.1912, 0.3682, 0.9547], ["O", 0.6695, 0.866, 0.6369], ["O", 0.2875, 0.0575, 0.68], ["Ta", 0.3837, 0.5317, 0.6691], ["O", 0.4917, 0.1279, 0.7625], ["O", 0.4919, 0.4836, 0.9629], ["O", 0.0091, 0.0215, 0.959], ["Nd", 0.7776, 0.4063, 0.7317], ["O", 0.8283, 0.8692, 0.9144], ["O", 0.0769, 0.8931, 0.8824], ["O", 0.5237, 0.9091, 0.7743], ["O", 0.8671, 0.3619, 0.6877], ["Ta", 0.3556, 0.9795, 0.9394], ["O", 0.1789, 0.8295, 0.6393], ["Nd", 0.3453, 0.9315, 0.7999], ["O", 0.5819, 0.2693, 0.6987], ["O", 0.7692, 0.737, 0.8388], ["O", 0.088, 0.0251, 0.7228], ["Ta", 0.1989, 0.4028, 0.7213], ["Ta", 0.35, 0.5706, 0.8041], ["O", 0.3827, 0.5813, 0.7133], ["O", 0.8452, 0.1767, 0.9575], ["Nd", 0.9904, 0.7969, 0.9311], ["O", 0.9392, 0.8422, 0.7938], ["O", 0.3949, 0.4151, 0.8096], ["O", 0.8115, 0.6669, 0.9593], ["Ta", 0.6581, 0.1078, 0.7676], ["Ta", 0.8739, 0.0384, 0.9386], ["O", 0.8548, 0.1933, 0.6426], ["O", 0.3253, 0.3207, 0.8807], ["O", 0.9863, 0.6285, 0.8274], ["O", 0.1365, 0.3032, 0.6414], ["Nd", 0.4751, 0.8467, 0.8749], ["O", 0.4503, 0.9281, 0.698], ["O", 0.5303, 0.6917, 0.8919], ["O", 0.6133, 0.4822, 0.9067], ["O", 0.7971, 0.6695, 0.6406], ["O", 0.961, 0.608, 0.9076], ["O", 0.3647, 0.6394, 0.6402], ["O", 0.9008, 0.5872, 0.7725], ["O", 0.4674, 0.9851, 0.6423], ["Nd", 0.6552, 0.4624, 0.6694], ["O", 0.6342, 0.3288, 0.96], ["O", 0.7905, 0.601, 0.7114], ["O", 0.3186, 0.8289, 0.9122], ["O", 0.5923, 0.6564, 0.6784], ["Nd", 0.6479, 0.13, 0.6751], ["O", 0.036, 0.2506, 0.7008], ["Ta", 0.8365, 0.6517, 0.8091], ["Nd", 0.6013, 0.6116, 0.7361], ["Nd", 0.1804, 0.2089, 0.8016], ["O", 0.393, 0.6848, 0.9606], ["O", 0.3291, 0.1321, 0.8136], ["Nd", 0.8005, 0.4026, 0.9297], ["O", 0.6282, 0.1064, 0.8772], ["O", 0.7196, 0.1294, 0.7292], ["O", 0.4534, 0.6391, 0.7703], ["O", 0.4698, 0.6937, 0.8315], ["O", 0.9905, 0.5038, 0.9599], ["O", 0.1767, 0.7669, 0.6999], ["O", 0.2408, 0.6586, 0.7952], ["Nd", 0.3247, 0.7567, 0.7371], ["Nd", 0.1054, 0.1083, 0.6751], ["O", 0.7749, 0.833, 0.7475], ["Ta", 0.7228, 0.1426, 0.8434], ["Nd", 0.8977, 0.0569, 0.735], ["O", 0.8105, 0.0745, 0.7807], ["O", 0.9428, 0.1369, 0.9019]]}, "definitions": "The barrier for holes is the channel's valence edge less the insulator's, and that for electrons is the insulator's conduction edge less the channel's. By our own rule, the glass's valence edge passes over one filled level for every 20 anions, which in oxides usually puts it 0.2 to 0.7 eV under the highest, and with nitrogen can put it further. Its conduction edge passes over up to as many empty levels that are spread over fewer than ten atoms.", "notes_on_the_results": {"known_limit": "Against 12 measured cases on GaN and SiC, ten of this method's conduction edges were within about 0.8 eV, as often high as low. MgO's was about 3 eV too low, and that of an oxide of Al and Ti 1.5 eV too high. So a change in the barrier for electrons between insulators was no better than predicting none. Where our DFT code holds a lanthanide's 4f shell in the core, it uses pslibrary's PAW files with an added f projector. That projector was set by agreement with VASP, so a repeat in VASP isn't wholly independent. "}, "run_times": ["r²SCAN and HSE06 on the channel's crystal in our DFT code (4 atoms): 11 s on 16 vCPUs (Intel Xeon).", "melt, quench and vibrations of the glass with PET-MAD, 6 runs (95 atoms): 1,737 to 1,846 s each on 4 vCPUs (AMD EPYC).", "r²SCAN relaxation of the glass in our DFT code, 6 runs (95 atoms): 216 to 646 s each on 16 vCPUs (AMD EPYC, Intel Xeon).", "levels of the glass in our DFT code, once with HSE06 and twice with dielectric-dependent PBE0, 6 runs (95 atoms): 263 to 421 s each on 16 vCPUs (AMD EPYC, Intel Xeon).", "melt and quench of the insulator on the channel with PET-MAD, 10 runs (278 atoms): 672 to 1,370 s each on 16 vCPUs (AMD EPYC, Intel Xeon).", "r²SCAN relaxation of the stack in our DFT code, 10 runs (368 atoms): 558 to 1,104 s each on 16 vCPUs (AMD EPYC, Intel Xeon)."]}